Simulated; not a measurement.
{"material": "YIr3", "space_group": "R-3m (166)", "method": "Plane-wave PAW DFT in our DFT code, on a perfect, fully ordered crystal, which may really be disordered, or stable only at another pressure or temperature. The main method, r²SCAN, relaxed it at 0 K within its space group, and searched its primitive cell for a lower electronic or magnetic state. Its Fermi surface is in r²SCAN, PBEsol, LAK (the meta-GGA of Lebeda, Aschebrock and Kümmel), HSE06 and r²SCAN with spin–orbit coupling, all from that structure and any moments, with no further search. Spin–orbit coupling is left out unless it's named. The interpolated bands were cut into sheets at a row of energies, for a thermal mean at 295 K, and Chambers's formula was summed over the electrons' semiclassical orbits on them, without magnetic breakdown. Except in any section on phonons, the scattering isn't calculated. Every state is assumed to have either the same mean free path λ or the same relaxation time, whose size then cancels from the weak-field Hall coefficient. In r²SCAN, PBEsol, LAK, HSE06 and r²SCAN with spin–orbit coupling the sheets are the program's coarser ones, since the run with the usual ones failed. The Hall tensors for assumed scattering in r²SCAN, PBEsol, LAK, HSE06 and r²SCAN with spin–orbit coupling, at 295 K, and any bands' parts of them, come instead from further runs, in which our own code summed the weak-field limit of Chambers's formula over the sheets' triangles, with no orbits. Those sheets were cut at the usual accuracy.", "definitions": "The Hall tensor R is that of E = (R B) × J, and is negative for electrons. Its mean is a third of its trace. The Hall density is 1/|eR|, from that mean, and counts the carriers only for a single round pocket. ρλ is the resistivity times an equal path, and its mean is that of the mean conductivity. The Hall mobility is the size of the mean R over the mean resistivity, so in an anisotropic metal it mixes directions. It's left out where the anisotropy is extreme, or puts it above the mobility for every choice of axes. The ballistic conductance is per area of the named plane. x lies along a, y in the plane of a and b, and z at right angles to both.", "tests": "Our tests, as shares of a Hall tensor's largest component (or of 0.5e-10 m³/C, if that is more), for assumed scattering: in the main method, finer meshes and sheets moved about 4,000 metals' tensors at 0 K by a median 0.3%, about one in 100 by over 10%, and the worst by 56%. Our own sum over the triangles stands in for the orbits where the usual sheets failed, where ρλ differs over tenfold between directions, or where the tensors at 0 and 295 K lie very far apart. In PBEsol, VASP with BoltzTraP2 repeated 131 cells of up to 8 atoms within a median 2.5% for equal paths and 5% for equal times, though a tenth were over about 20% off, and the worst 73%. The finer settings moved the mean transverse magnetoresistance at 100 T nm by a median 0.3% of itself and up to 20%, where it's over 0.001%. HSE06's k-mesh is twice as coarse as the others', and neither it nor the phonons' meshes were tested.", "lab_check": "Our Hall coefficients missed their lab check, which was fixed beforehand for equal paths. In 15 nonmagnetic compounds at room temperature, two of them silicides and none an aluminide, the main method's differed from the measured ones by a median 59%, with one sign wrong, and 5 of 14 elements' signs were wrong too. For equal times the compounds' differed by 57%, with no sign wrong. With the phonons' own scattering they differed by 39%, with no sign wrong, in the 14 that gave a value. Most of the measurements are of films or were read off figures, and three doubtful ones were left out. Other studies of three of our worst misses, which we looked for only afterwards, differ from those used by up to tenfold and lie nearer to ours, so these figures may overstate our errors up to twofold.", "series": ["The Ir–Y system: Hall coefficients"], "doubts": ["Some of these results are doubtful; see the notes after them."], "with_the_phonons'_scattering": "Its phonons weren't calculated, so its stability is unchecked too.", "Hall_coefficient_at_295_K_for_assumed_scattering_1e-10_m3_C": {"r²SCAN": {"equal_mean_free_paths": {"field along a": 0.63, "field along c": 1.35, "mean": 0.869}, "equal_relaxation_times": {"field along a": 2.57, "field along c": 2.8, "mean": 2.65}}, "PBEsol": {"equal_mean_free_paths": {"field along a": 0.559, "field along c": 1.15, "mean": 0.756}, "equal_relaxation_times": {"field along a": 2.45, "field along c": 2.48, "mean": 2.46}}, "LAK": {"equal_mean_free_paths": {"field along a": 1.18, "field along c": 1.96, "mean": 1.44}, "equal_relaxation_times": {"field along a": 3.42, "field along c": 3.21, "mean": 3.35}}, "HSE06": {"equal_mean_free_paths": {"field along a": 1.41, "field along c": 0.271, "mean": 1.03}, "equal_relaxation_times": {"field along a": 3.77, "field along c": 2.06, "mean": 3.2}}, "r²SCAN with spin–orbit coupling": {"equal_mean_free_paths": {"field along a": 1.25, "field along c": 2.63, "mean": 1.71}, "equal_relaxation_times": {"field along a": 5.67, "field along c": 3.02, "mean": 4.79}}}, "its_mean_for_equal_paths": {"sign": "All 5 methods with a value have it positive, though they share that assumption.", "range_across_methods_1e-10_m3_C": 0.954, "as_percent_of_their_mean_size": 82.0}, "from_that_mean": {"r²SCAN": {"sign": "as of holes", "Hall_density_1e22_per_cm3": 7.18, "Hall_density_per_atom": 1.26, "Hall_mobility_for_each_nm_of_path_cm2_V_s": 0.602}, "PBEsol": {"sign": "as of holes", "Hall_density_1e22_per_cm3": 8.25, "Hall_density_per_atom": 1.45, "Hall_mobility_for_each_nm_of_path_cm2_V_s": 0.535}, "LAK": {"sign": "as of holes", "Hall_density_1e22_per_cm3": 4.35, "Hall_density_per_atom": 0.763, "Hall_mobility_for_each_nm_of_path_cm2_V_s": 0.937}, "HSE06": {"sign": "as of holes", "Hall_density_1e22_per_cm3": 6.06, "Hall_density_per_atom": 1.06, "Hall_mobility_for_each_nm_of_path_cm2_V_s": 0.67}, "r²SCAN with spin–orbit coupling": {"sign": "as of holes", "Hall_density_1e22_per_cm3": 3.65, "Hall_density_per_atom": 0.64, "Hall_mobility_for_each_nm_of_path_cm2_V_s": 0.806}}, "by_band_in_r²SCAN_for_equal_paths": {"about": "The bands near the Fermi level, upwards in energy, but for those with next to no part. Two that a screw axis sticks together on a face of the zone count as one.", "bands": [{"percent_of_the_conductivity": 0.3, "part_of_the_mean_Hall_coefficient_1e-10_m3_C": 0.167}, {"percent_of_the_conductivity": 17.0, "part_of_the_mean_Hall_coefficient_1e-10_m3_C": 1.75}, {"percent_of_the_conductivity": 35.4, "part_of_the_mean_Hall_coefficient_1e-10_m3_C": 1.17}, {"percent_of_the_conductivity": 34.9, "part_of_the_mean_Hall_coefficient_1e-10_m3_C": -0.167}, {"percent_of_the_conductivity": 12.4, "part_of_the_mean_Hall_coefficient_1e-10_m3_C": -2.05}]}, "magnetoresistance": {"about": "The rise of the resistivity in a field, in % and to no finer than 0.001, for equal paths. It depends only on the field times the path. A mean is over fields and currents along x, y and z. These values have no lab check.", "transverse_mean": {"r²SCAN": {"100 T nm": 3.3, "1000 T nm": 71.0}, "PBEsol": {"100 T nm": 3.4, "1000 T nm": 70.0}, "LAK": {"100 T nm": 3.2, "1000 T nm": 70.0}, "HSE06": {"100 T nm": 3.1, "1000 T nm": 67.0}, "r²SCAN with spin–orbit coupling": {"100 T nm": 2.6, "1000 T nm": 70.0}}, "longitudinal_mean": {"r²SCAN": {"100 T nm": 1.6, "1000 T nm": 24.0}, "PBEsol": {"100 T nm": 1.7, "1000 T nm": 26.0}, "LAK": {"100 T nm": 1.6, "1000 T nm": 24.0}, "HSE06": {"100 T nm": 1.4, "1000 T nm": 23.0}, "r²SCAN with spin–orbit coupling": {"100 T nm": 1.1, "1000 T nm": 19.0}}, "in_r²SCAN_at_100_T_nm": {"field along x": {"current along x": 1.8, "current along y": 3.1, "current along z": 4.3}, "field along y": {"current along x": 3.1, "current along y": 1.7, "current along z": 4.3}, "field along z": {"current along x": 2.6, "current along y": 2.6, "current along z": 1.4}}}, "Fermi_surface": {"r²SCAN": {"rho_lambda_1e-16_ohm_m2": {"along a": 15.3, "along c": 13.0, "mean": 14.4}, "mean_speed_1e5_m_s": 2.9, "ballistic_conductance_1e15_S_m2": {"(0001)": 0.526, "(10-10)": 0.487, "(11-20)": 0.487, "(10-11)": 0.491}}, "PBEsol": {"rho_lambda_1e-16_ohm_m2": {"along a": 15.1, "along c": 12.6, "mean": 14.1}, "mean_speed_1e5_m_s": 2.67, "ballistic_conductance_1e15_S_m2": {"(0001)": 0.546, "(10-10)": 0.498, "(11-20)": 0.498, "(10-11)": 0.501}}, "LAK": {"rho_lambda_1e-16_ohm_m2": {"along a": 16.5, "along c": 13.4, "mean": 15.3}, "mean_speed_1e5_m_s": 2.9, "ballistic_conductance_1e15_S_m2": {"(0001)": 0.507, "(10-10)": 0.455, "(11-20)": 0.453, "(10-11)": 0.459}}, "HSE06": {"rho_lambda_1e-16_ohm_m2": {"along a": 16.2, "along c": 14.0, "mean": 15.4}, "mean_speed_1e5_m_s": 3.7, "ballistic_conductance_1e15_S_m2": {"(0001)": 0.484, "(10-10)": 0.455, "(11-20)": 0.455, "(10-11)": 0.463}}, "r²SCAN with spin–orbit coupling": {"rho_lambda_1e-16_ohm_m2": {"along a": 20.3, "along c": 23.5, "mean": 21.2}, "mean_speed_1e5_m_s": 2.13, "ballistic_conductance_1e15_S_m2": {"(0001)": 0.325, "(10-10)": 0.362, "(11-20)": 0.361, "(10-11)": 0.359}}}, "at_0_K": {"Hall_coefficient_1e-10_m3_C": {"r²SCAN": {"equal_mean_free_paths": {"field along a": 1.52, "field along c": 2.55, "mean": 1.86}, "equal_relaxation_times": {"field along a": 2.95, "field along c": 3.22, "mean": 3.04}}}, "largest_change_of_a_component_with_finer_meshes_and_sheets_in_r²SCAN": {"equal_mean_free_paths": {"1e-10_m3_C": 0.009, "percent_of_the_largest_component": 0.4}, "equal_relaxation_times": {"1e-10_m3_C": 0.006, "percent_of_the_largest_component": 0.2}}}, "copper_calculated_likewise": {"Hall_coefficient_at_295_K_1e-10_m3_C": {"with_the_phonons'_scattering": {"r²SCAN": -0.399, "PBEsol": -0.389, "RPBE": -0.477}, "equal_mean_free_paths": {"r²SCAN": -0.357, "PBEsol": -0.358, "LAK": -0.35, "HSE06": -0.375}, "equal_relaxation_times": {"r²SCAN": -0.452, "PBEsol": -0.453, "LAK": -0.444, "HSE06": -0.472}}, "transverse_magnetoresistance_at_100_T_nm_percent": {"r²SCAN": 0.027, "PBEsol": 0.027, "LAK": 0.027, "HSE06": 0.028}}, "structure_in_r²SCAN": {"conventional_cell": {"lengths_A": [5.2753, 5.2753, 26.2105], "angles_deg": [90.0, 90.0, 120.0]}, "primitive_vectors_A": [[2.6377, 1.5229, 8.7368], [-2.6377, 1.5229, 8.7368], [0.0, -3.0457, 8.7368]], "fractional_sites": [["Y", 0.0, 0.0, 0.0], ["Y", 0.1391, 0.1391, 0.1391], ["Y", 0.8609, 0.8609, 0.8609], ["Ir", 0.5, 0.5, 0.5], ["Ir", 0.3326, 0.3326, 0.3326], ["Ir", 0.6674, 0.6674, 0.6674], ["Ir", 0.581, 0.0833, 0.581], ["Ir", 0.581, 0.581, 0.0833], ["Ir", 0.0833, 0.581, 0.581], ["Ir", 0.419, 0.9167, 0.419], ["Ir", 0.9167, 0.419, 0.419], ["Ir", 0.419, 0.419, 0.9167]]}, "notes_on_the_results": {"doubts": ["In HSE06 the program warned of a possible lower state, with a gap or unpaired spins, though true metals can get that warning too. None was searched for.", "In r²SCAN its bands' parts of the mean Hall coefficient for equal paths nearly cancel, so unequal scattering could change even its sign."]}, "run_times": ["r²SCAN relaxation of the crystal, with a search for lower electronic states, in our DFT code (12 atoms): 303 s on 32 vCPUs (AMD EPYC).", "r²SCAN Fermi sheets at 295 K, with their orbits in a magnetic field, in our DFT code, in which at least one calculation stopped for want of memory: 95 s on 16 vCPUs (AMD EPYC 9R45).", "r²SCAN Fermi sheets at 295 K, with their orbits in a magnetic field, in our DFT code (12 atoms): 396 s on 16 vCPUs (Intel Xeon).", "r²SCAN Fermi sheets at 0 K, with their orbits in a magnetic field, in our DFT code, 2 runs (12 atoms): 127 to 281 s each on 16 vCPUs (AMD EPYC 9755).", "PBEsol Fermi sheets at 295 K, with their orbits in a magnetic field, in our DFT code, in which at least one calculation stopped for want of memory: 97 s on 16 vCPUs (AMD EPYC).", "PBEsol Fermi sheets at 295 K, with their orbits in a magnetic field, in our DFT code (12 atoms): 152 s on 16 vCPUs (AMD EPYC 9755).", "LAK Fermi sheets at 295 K, with their orbits in a magnetic field, in our DFT code, in which at least one calculation stopped for want of memory: 187 s on 16 vCPUs (Intel Xeon).", "LAK Fermi sheets at 295 K, with their orbits in a magnetic field, in our DFT code (12 atoms): 102 s on 16 vCPUs (AMD EPYC).", "HSE06 Fermi sheets at 295 K, with their orbits in a magnetic field, in our DFT code, in which at least one calculation stopped for want of memory: 516 s on 16 vCPUs (AMD EPYC 9755).", "HSE06 Fermi sheets at 295 K, with their orbits in a magnetic field, in our DFT code (12 atoms): 212 s on 16 vCPUs (AMD EPYC 9755).", "r²SCAN with spin–orbit coupling Fermi sheets at 295 K, with their orbits in a magnetic field, in our DFT code, in which at least one calculation stopped for want of memory: 439 s on 16 vCPUs (Intel Xeon).", "r²SCAN with spin–orbit coupling Fermi sheets at 295 K, with their orbits in a magnetic field, in our DFT code (12 atoms): 110 s on 16 vCPUs (AMD EPYC 9R45).", "r²SCAN Fermi sheets at 295 K, for the sum over their triangles, in our DFT code, in which at least one calculation stopped for want of memory: 216 s on 16 vCPUs (Intel Xeon).", "r²SCAN Fermi sheets at 295 K, for the sum over their triangles, in our DFT code (12 atoms): 287 s on 32 vCPUs (AMD EPYC).", "PBEsol Fermi sheets at 295 K, for the sum over their triangles, in our DFT code, in which at least one calculation stopped for want of memory: 70 s on 16 vCPUs (AMD EPYC).", "PBEsol Fermi sheets at 295 K, for the sum over their triangles, in our DFT code (12 atoms): 252 s on 32 vCPUs (AMD EPYC).", "LAK Fermi sheets at 295 K, for the sum over their triangles, in our DFT code, in which at least one calculation stopped for want of memory: 95 s on 16 vCPUs (AMD EPYC).", "LAK Fermi sheets at 295 K, for the sum over their triangles, in our DFT code (12 atoms): 240 s on 32 vCPUs (AMD EPYC).", "HSE06 Fermi sheets at 295 K, for the sum over their triangles, in our DFT code (12 atoms): 999 s on 16 vCPUs (AMD EPYC).", "r²SCAN with spin–orbit coupling Fermi sheets at 295 K, for the sum over their triangles, in our DFT code, in which at least one calculation stopped for want of memory: 344 s on 16 vCPUs (AMD EPYC 9755).", "r²SCAN with spin–orbit coupling Fermi sheets at 295 K, for the sum over their triangles, in our DFT code (12 atoms): 1,279 s on 32 vCPUs (Intel Xeon)."]}